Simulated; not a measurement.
{"formula": "Sr2RhO3", "space_group": "Immm", "property": "Bader charges", "method": {"name": "r²SCAN, with Bader's analysis of the density", "program": "our DFT code", "known_error": "In our tests on over 100 crystals, our DFT code's and VASP's mean charges of an element differed by 0.01 e in the median, and by about 0.3 e at most, in perchlorates, where our DFT code's match a calculation with all the electrons."}, "notes": ["Sites are numbered by element in the order of the structure's list, and are given only where an element's atoms differ by 0.05 e or more.", "A range is over the atoms of one site, which the magnetic order or its distortion makes unlike.", "A Bader charge is not an oxidation state: in a salt it's usually smaller, and in an alloy it also counts how the atoms share the space.", "Our own script averages the atoms' charges, and gives any maximum of the density on a bond between two like atoms of a non-metal or metalloid to those atoms.", "The remaining notes are on the crystal's structure and ground state.", "r²SCAN can choose the wrong magnetic order, or give one to a crystal that really has none."], "caution": "The crystal's structure or ground state is in some doubt; see the notes after the results.", "values": {"mean_charges_e": {"Sr": 1.56, "Rh": 0.74, "O": -1.29}, "charges_of_unlike_sites_e": {"O1": {"from": -1.17, "to": -1.12}, "O2": -1.36}, "mean_basin_volumes_Å3": {"Sr": 16.2, "Rh": 16.8, "O": 13.6}}, "structure": {"cell": {"a": 3.61, "b": 3.837, "c": 12.987}, "sites": [["Sr", "4i", 0, 0, 0.3511], ["Rh", "2a", 0, 0, 0], ["O", "2d", 0.5, 0, 0.5], ["O", "4i", 0, 0, 0.1609]], "relaxed_in": "r²SCAN", "starting_structure": "a calculated one from the Alexandria database"}, "ground_state": {"method": "r²SCAN", "program": "our DFT code", "energy_above_hull_meV_per_atom": 14, "magnetic_order": "antiferromagnetic"}, "notes_on_the_results": {"notes": ["The remaining notes are on the crystal's structure and ground state.", "In its magnetic order, a distortion shifts atoms by up to 0.02 Å, which is averaged out in the structure that is given.", "Without a U, the gap in r²SCAN of a compound with moments on an open d shell can be several times too narrow.", "The ground state leaves out spin–orbit coupling, which is strong on Rh, and can change or remove the moments, and with them the order and any gap."]}, "run_times": {"this_property": ["Our DFT code, r²SCAN single point with Bader charges (24 atoms, 120 k-points, spin-polarised): 32 s on 16 vCPUs (AMD EPYC)."]}}